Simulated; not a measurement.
{"material": "Pt(111) on BP(110) (zinc blende structure)", "family": "metal films on ceramics with which they would react", "design": {"metal": "Pt(111)", "substrate": "BP(110)"}, "interface": "Pt(111) on BP(110) (zinc blende structure)", "metal_structure": "fcc", "model": "A clean film on a clean face, at 0 K. It is strained to a common cell with at least six of its atoms to a layer, and never to a smaller one or a multiple of that, even where the two lattices match, so it usually meets the face at many different sites. The work of adhesion is the work to part them, or twice the metal's surface energy if that is less. The contact angle follows from it by the Young–Dupré equation.", "method": "r²SCAN+rVV10 with PAW at 450 eV, in the DFT code. The learned potential PET-MAD searched for the face's reconstruction and the film's placing, and DFT relaxed the lowest that it found, with the ceramic's lower half held and the film's outer layers rigid. There is no dipole correction. The metal's surface energy is for the film's own strain, by r²SCAN+rVV10, with its own PAW datasets and a smooth cutoff centred on 570 eV. The crystal was strained in the plane as the film is, and its planes' spacing was relaxed. A slab of eight such planes, with one cell in the plane and so no room to reconstruct, was relaxed along its normal, and counted from that crystal. Left free, its planes had moved sideways by under 0.5 Å. With no strain that method gives 2.08 J/m², against 2.10 at 450 eV in the DFT code. Each material's crystal, the ceramic's surface energy and an insulator's band edges were calculated once beforehand, and aren't among this design's timed runs. The crystals and edges are from the DFT code, and a surface energy whose method isn't given above is from the DFT code.", "check_against_measurements": {"summary": "This method failed its check. On 45 pairs that would react, changes in the work of adhesion were 1.3 J/m² from those of liquid drops, mostly read at second hand, where 0.45 was allowed and predicting none gives 0.94. Under half of the large changes had the right sign. The drops' works were divided by 0.78, for temperature. A real drop lies on the products of its reaction, while this film lies on the unreacted crystal. The angle was not scored, and the height and any barrier are unchecked.", "properties": {}}, "caution": "Some of these results are doubtful; see the notes after them.", "work_of_adhesion_J_per_m2": 3.3, "work_to_part_J_per_m2": 3.3, "work_to_part_before_sides_relax_J_per_m2": 4.29, "work_to_part_by_PET_MAD_J_per_m2": 2.69, "given_back_as_sides_relax_J_per_m2": {"film": 0.17, "ceramic": 0.81}, "contact_angle_degrees": 36, "metal_surface_energy_J_per_m2": 1.82, "ceramic_surface_energy_mean_of_both_faces_J_per_m2": 2.31, "first_layer_above_highest_ceramic_atom_angstrom": 1.92, "first_layer_to_nearest_ceramic_atom": {"Pt–B": {"least_angstrom": 2.13, "mean_angstrom": 2.62, "film_atoms": 14, "film_atoms_near_the_least": 6, "near_means_within_angstrom": 0.35}, "Pt–P": {"least_angstrom": 2.27, "mean_angstrom": 2.59, "film_atoms": 14, "film_atoms_near_the_least": 7, "near_means_within_angstrom": 0.35}}, "in_the_top_angstrom_of_a_cell_of_the_bare_face": "1 P and 1 B", "area_angstrom2": 87.1, "film_principal_strains": [-0.0109, -0.0578], "angle_as_laid_between_film_shortest_in_plane_bond_and_face_shortest_repeat_degrees": 0.0, "k_mesh": [6, 2, 1], "electron_barrier_with_HSE06_edges_eV": 1.48, "ceramic_HSE06_gap_on_its_mesh_eV": 1.99, "barrier_range_over_the_middle_atoms_eV": 0.37, "barrier_definition": "The bulk's HSE06 conduction edge, lined up on the electrostatic potential at the slab's middle atoms, less the slab's r²SCAN+rVV10 Fermi level. The range is the span of those atoms' line-ups. That span is between single sites of a thin, relaxed slab, and isn't the mean's error. In 173 test designs the innermost atoms alone moved the mean by at most about 0.25 eV.", "bulk_HSE06_and_r2SCAN_edges_seconds_on_16_CPUs": 7, "structure_relaxed_by_PET_MAD": {"cell_angstrom": [[0.0, 4.53, 0.0], [-19.219, 0.0, 0.0], [0.0, 0.0, 28.317]], "elements": ["B", "B", "B", "B", "B", "B", "P", "P", "P", "P", "P", "P", "B", "B", "B", "B", "B", "B", "P", "P", "P", "P", "P", "P", "B", "B", "B", "B", "B", "B", "P", "P", "P", "P", "P", "P", "B", "B", "B", "B", "B", "B", "P", "P", "P", "P", "P", "P", "B", "B", "B", "B", "B", "B", "P", "P", "P", "P", "P", "P", "B", "B", "B", "B", "B", "B", "P", "P", "P", "P", "P", "P", "Pt", "Pt", "Pt", "Pt", "Pt", "Pt", "Pt", "Pt", "Pt", "Pt", "Pt", "Pt", "Pt", "Pt", "Pt", "Pt", "Pt", "Pt", "Pt", "Pt", "Pt", "Pt", "Pt", "Pt", "Pt", "Pt", "Pt", "Pt", "Pt", "Pt", "Pt", "Pt", "Pt", "Pt", "Pt", "Pt", "Pt", "Pt", "Pt", "Pt", "Pt", "Pt", "Pt", "Pt", "Pt", "Pt", "Pt", "Pt", "Pt", "Pt", "Pt", "Pt", "Pt", "Pt", "Pt", "Pt"], "positions_angstrom": [[-14.414, 2.015, 5.973], [-11.211, 2.015, 5.973], [-8.008, 2.015, 5.973], [-4.804, 2.015, 5.973], [-1.601, 2.015, 5.973], [-17.617, 2.015, 5.973], [-16.016, 1.071, 5.5], [-12.812, 1.071, 5.5], [-9.609, 1.071, 5.5], [-6.406, 1.071, 5.5], [-3.203, 1.071, 5.5], [-19.219, 1.071, 5.5], [-16.016, 4.529, 7.23], [-12.813, 4.529, 7.23], [-9.61, 4.529, 7.23], [-6.406, 4.529, 7.23], [-3.203, 4.529, 7.23], [0.0, 4.529, 7.23], [-14.414, 3.426, 7.231], [-11.211, 3.426, 7.231], [-8.008, 3.426, 7.231], [-4.805, 3.426, 7.231], [-1.601, 3.426, 7.231], [-17.617, 3.426, 7.231], [-14.414, 2.265, 8.842], [-11.211, 2.265, 8.842], [-8.008, 2.265, 8.842], [-4.805, 2.265, 8.842], [-1.602, 2.265, 8.842], [-17.618, 2.265, 8.842], [-16.016, 1.132, 8.842], [-12.813, 1.132, 8.842], [-9.61, 1.132, 8.842], [-6.406, 1.132, 8.842], [-3.203, 1.132, 8.842], [0.0, 1.132, 8.842], [-16.013, 0.007, 10.477], [-12.816, 0.007, 10.482], [-9.604, -0.002, 10.441], [-6.401, 0.001, 10.426], [-3.208, 0.001, 10.426], [-0.007, -0.001, 10.438], [-14.415, 3.388, 10.495], [-11.212, 3.396, 10.462], [-8.0, 3.405, 10.43], [-4.805, 3.406, 10.424], [-1.611, 3.406, 10.428], [-17.62, 3.399, 10.457], [-14.417, 2.248, 12.14], [-11.179, 2.226, 12.053], [-7.973, 2.244, 12.0], [-4.803, 2.25, 11.993], [-1.635, 2.245, 11.998], [-17.654, 2.23, 12.043], [-16.037, 1.14, 12.118], [-12.798, 1.134, 12.13], [-9.567, 1.148, 12.038], [-6.386, 1.15, 12.015], [-3.222, 1.15, 12.014], [-0.044, 1.149, 12.033], [-16.132, 4.485, 13.674], [-12.71, 4.477, 13.698], [-9.48, 4.514, 13.566], [-6.352, 4.523, 13.547], [-3.25, 4.523, 13.547], [-19.347, 4.515, 13.561], [-14.43, 3.414, 13.78], [-11.07, 3.401, 13.615], [-7.91, 3.405, 13.556], [-4.802, 3.406, 13.552], [-1.695, 3.404, 13.555], [-17.762, 3.403, 13.602], [-1.956, 7.219, 15.69], [-0.541, 4.988, 15.604], [-4.79, 7.218, 15.697], [-3.366, 4.988, 15.619], [-7.622, 7.219, 15.688], [-6.215, 4.988, 15.619], [-10.399, 7.22, 15.698], [-9.034, 4.989, 15.609], [-13.073, 7.22, 15.826], [-11.779, 4.995, 15.603], [-15.701, 7.219, 15.78], [-14.391, 4.979, 15.968], [-18.39, 7.22, 15.692], [-17.007, 4.994, 15.599], [-2.038, 4.216, 18.13], [-0.665, 6.473, 18.09], [-4.784, 4.219, 18.131], [-3.408, 6.478, 18.088], [-7.528, 4.215, 18.132], [-6.16, 6.478, 18.088], [-10.254, 4.208, 18.142], [-8.9, 6.472, 18.092], [-12.986, 4.194, 18.244], [-11.626, 6.459, 18.138], [-15.803, 4.195, 18.234], [-14.397, 6.462, 18.268], [-18.529, 4.21, 18.138], [-17.156, 6.462, 18.121], [-2.035, 5.689, 20.551], [-0.663, 3.424, 20.551], [-4.781, 5.689, 20.551], [-3.408, 3.424, 20.551], [-7.527, 5.689, 20.551], [-6.154, 3.424, 20.551], [-10.272, 5.689, 20.551], [-8.899, 3.424, 20.551], [-13.018, 5.689, 20.551], [-11.645, 3.424, 20.551], [-15.763, 5.689, 20.551], [-14.391, 3.424, 20.551], [-18.509, 5.689, 20.551], [-17.136, 3.424, 20.551], [-2.035, 7.199, 22.817], [-0.663, 4.934, 22.817], [-4.781, 7.199, 22.817], [-3.408, 4.934, 22.817], [-7.527, 7.199, 22.817], [-6.154, 4.934, 22.817], [-10.272, 7.199, 22.817], [-8.899, 4.934, 22.817], [-13.018, 7.199, 22.817], [-11.645, 4.934, 22.817], [-15.763, 7.199, 22.817], [-14.39, 4.934, 22.817], [-18.509, 7.199, 22.817], [-17.136, 4.934, 22.817]]}, "structure_relaxed_by_DFT": {"cell_angstrom": [[0.0, 4.53, 0.0], [-19.219, 0.0, 0.0], [0.0, 0.0, 28.317]], "elements": ["B", "B", "B", "B", "B", "B", "P", "P", "P", "P", "P", "P", "B", "B", "B", "B", "B", "B", "P", "P", "P", "P", "P", "P", "B", "B", "B", "B", "B", "B", "P", "P", "P", "P", "P", "P", "B", "B", "B", "B", "B", "B", "P", "P", "P", "P", "P", "P", "B", "B", "B", "B", "B", "B", "P", "P", "P", "P", "P", "P", "B", "B", "B", "B", "B", "B", "P", "P", "P", "P", "P", "P", "Pt", "Pt", "Pt", "Pt", "Pt", "Pt", "Pt", "Pt", "Pt", "Pt", "Pt", "Pt", "Pt", "Pt", "Pt", "Pt", "Pt", "Pt", "Pt", "Pt", "Pt", "Pt", "Pt", "Pt", "Pt", "Pt", "Pt", "Pt", "Pt", "Pt", "Pt", "Pt", "Pt", "Pt", "Pt", "Pt", "Pt", "Pt", "Pt", "Pt", "Pt", "Pt", "Pt", "Pt", "Pt", "Pt", "Pt", "Pt", "Pt", "Pt", "Pt", "Pt", "Pt", "Pt", "Pt", "Pt"], "positions_angstrom": [[-14.414, 2.015, 5.973], [-11.211, 2.015, 5.973], [-8.008, 2.015, 5.973], [-4.804, 2.015, 5.973], [-1.601, 2.015, 5.973], [-17.617, 2.015, 5.973], [-16.016, 1.071, 5.5], [-12.812, 1.071, 5.5], [-9.609, 1.071, 5.5], [-6.406, 1.071, 5.5], [-3.203, 1.071, 5.5], [-19.219, 1.071, 5.5], [-16.016, 4.529, 7.23], [-12.813, 4.529, 7.23], [-9.61, 4.529, 7.23], [-6.406, 4.529, 7.23], [-3.203, 4.529, 7.23], [0.0, 4.529, 7.23], [-14.414, 3.426, 7.231], [-11.211, 3.426, 7.231], [-8.008, 3.426, 7.231], [-4.805, 3.426, 7.231], [-1.601, 3.426, 7.231], [-17.617, 3.426, 7.231], [-14.414, 2.265, 8.842], [-11.211, 2.265, 8.842], [-8.008, 2.265, 8.842], [-4.805, 2.265, 8.842], [-1.602, 2.265, 8.842], [-17.618, 2.265, 8.842], [-16.016, 1.132, 8.842], [-12.813, 1.132, 8.842], [-9.61, 1.132, 8.842], [-6.406, 1.132, 8.842], [-3.203, 1.132, 8.842], [0.0, 1.132, 8.842], [-16.017, 0.005, 10.476], [-12.816, 0.005, 10.481], [-9.6, -0.008, 10.437], [-6.4, -0.004, 10.423], [-3.212, -0.004, 10.423], [-0.015, -0.006, 10.433], [-14.416, 3.393, 10.494], [-11.208, 3.398, 10.458], [-7.996, 3.404, 10.425], [-4.806, 3.405, 10.42], [-1.616, 3.405, 10.424], [-17.626, 3.402, 10.451], [-14.42, 2.247, 12.136], [-11.173, 2.213, 12.036], [-7.971, 2.23, 11.984], [-4.805, 2.236, 11.979], [-1.642, 2.232, 11.982], [-17.666, 2.219, 12.024], [-16.046, 1.141, 12.104], [-12.797, 1.131, 12.121], [-9.56, 1.138, 12.024], [-6.384, 1.138, 12.007], [-3.227, 1.138, 12.006], [-0.055, 1.14, 12.018], [-16.15, 4.469, 13.63], [-12.703, 4.453, 13.661], [-9.479, 4.493, 13.531], [-6.354, 4.506, 13.526], [-3.253, 4.506, 13.526], [-19.354, 4.497, 13.526], [-14.439, 3.436, 13.755], [-11.066, 3.397, 13.57], [-7.908, 3.399, 13.519], [-4.803, 3.399, 13.52], [-1.7, 3.4, 13.518], [-17.771, 3.402, 13.554], [-1.939, 7.249, 15.676], [-0.53, 5.006, 15.572], [-4.788, 7.25, 15.688], [-3.357, 5.012, 15.598], [-7.633, 7.247, 15.674], [-6.218, 5.011, 15.597], [-10.406, 7.232, 15.672], [-9.038, 5.003, 15.57], [-13.062, 7.227, 15.826], [-11.781, 4.991, 15.575], [-15.694, 7.228, 15.751], [-14.386, 4.986, 16.009], [-18.373, 7.236, 15.666], [-16.997, 4.994, 15.568], [-2.035, 4.245, 18.116], [-0.662, 6.5, 18.079], [-4.781, 4.248, 18.114], [-3.405, 6.506, 18.081], [-7.525, 4.243, 18.116], [-6.156, 6.505, 18.08], [-10.253, 4.234, 18.11], [-8.896, 6.498, 18.079], [-12.98, 4.224, 18.22], [-11.621, 6.484, 18.134], [-15.806, 4.223, 18.207], [-14.397, 6.501, 18.257], [-18.525, 4.237, 18.11], [-17.153, 6.488, 18.107], [-2.036, 5.73, 20.512], [-0.663, 3.465, 20.512], [-4.782, 5.73, 20.512], [-3.409, 3.465, 20.512], [-7.527, 5.73, 20.512], [-6.154, 3.465, 20.512], [-10.273, 5.73, 20.512], [-8.9, 3.465, 20.512], [-13.018, 5.73, 20.512], [-11.646, 3.465, 20.512], [-15.764, 5.73, 20.512], [-14.391, 3.465, 20.512], [-18.51, 5.73, 20.512], [-17.137, 3.465, 20.512], [-2.036, 7.24, 22.779], [-0.663, 4.975, 22.779], [-4.782, 7.24, 22.779], [-3.409, 4.975, 22.779], [-7.527, 7.24, 22.779], [-6.154, 4.975, 22.779], [-10.273, 7.24, 22.779], [-8.9, 4.975, 22.779], [-13.018, 7.24, 22.779], [-11.646, 4.975, 22.779], [-15.764, 7.24, 22.779], [-14.391, 4.975, 22.779], [-18.51, 7.24, 22.779], [-17.137, 4.975, 22.779]]}, "notes_on_the_results": {"warnings": ["To fit the cell, the film's area is reduced by over 5%. The metal's surface energy is that strained film's. The comparison with measurements used unstrained ones, so it doesn't test this one.", "The work to part, the contact angle and any cap on the work of adhesion are the strained film's too. A thick film or a drop would shed the strain, and its values would need a less strained cell.", "By PET-MAD's energies of known phases, these two would react, by 0.18 eV an atom. This is their contact before any new phase has grown."]}, "run_times": ["search of a film's placings with PET-MAD (128 atoms): 135 s on 16 vCPUs (AMD EPYC).", "r²SCAN+rVV10 relaxation of a slab, 5 runs (56 to 128 atoms): 103 to 696 s each on 16 vCPUs (AMD EPYC, Intel Xeon).", "r²SCAN+rVV10 levels of a slab (128 atoms): 152 s on 16 vCPUs (Intel Xeon).", "r²SCAN+rVV10 relaxation of a metal's crystal and slab, 4 runs (8 atoms): 26 to 131 s each on 16 vCPUs (AMD EPYC, Intel Xeon)."]}